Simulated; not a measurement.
{"formula": "LaMoO4", "space_group": "C2/c", "property": "barrier to an ion's migration", "of": {"ion": "O", "charge": -2, "mechanism": "vacancy", "path": "the easiest"}, "method": {"name": "r²SCAN+U (U = 2.7 eV on Mo) in a supercell, on paths from nudged elastic bands in the learned potential PET-OMat", "program": "The DFT code, with UPET 0.3.1 and ASE 3.30 for the paths", "known_error": "For doubly charged ions in magnets we have compared only two barriers with measurements, and r²SCAN+U was within the measured range for Co in CoO, and 0.4 eV above it for Ni in NiO, where half of that came from a saddle that ended in a higher electronic state."}, "notes": ["The barrier is the least energy, above the lowest form of one isolated vacancy, at which the hops that were found join into an endless path. The energy to make the vacancy, its binding to other defects, and zero-point motion are left out.", "The supercell has 96 atoms and repeats every 10.3 Å, with the crystal's lattice held. The vacancy is made by removing O²⁻, against a uniform background charge, so no polaron goes with it.", "The potential's own figures come from structures that the learned potential PET-OMat relaxed and DFT didn't. The potential was trained on PBE, and has no notion of charge.", "An element's sites are numbered in the order in which the structure lists them.", "The search follows a limited number of forms and hops, and can miss a lower path.", "Fixed settings of the search for hops, unless a run says otherwise: BFGS relaxes the defect's forms to 0.015 eV/Å or for 150 steps, whichever comes first. Each hop is first relaxed halfway along, in up to 5 of the roomiest ways past the atoms in between. Only hops that may bear on a barrier, and a few more, get a band, by one of those ways. Another way gets one only if its middle lies below that band's top, so a lower way can be missed. A band starts with 5 to 9 images between its ends, and has springs of 1 eV/Å² and the improved tangent. FIRE moves it to 0.3 eV/Å or for 25 steps, and then, with its top image climbing and looser limits for the others, to 0.04 eV/Å or for 80 steps. A band that passes a resting place is split there. A top image that hasn't settled is then moved on its own, by BFGS. A hop is given up if its ends relax to other places, if over 0.12 eV/Å is left on its top image, or if an atom jumps over 2.2 Å between images. In a larger cell BFGS relaxes each form and saddle to 0.01 eV/Å or for 110 steps, with a saddle kept from moving along its unstable mode, or along its band if none is found. It counts as lost there if its fastest atom's distance to one of its 4 nearest neighbours changes by over 0.3 Å. Any band still running 120 minutes into the search is stopped, and so is any relaxation at 180 minutes.", "Fixed settings of the denser bands in PET-OMat: up to 12 hops that still have no saddle, and may decide the easiest path or the barrier that was asked for, get such bands from two starts, and keep the lower. Those have 7 to 35 images between their ends, whatever number the run has set, and springs of 5 eV/Å². FIRE moves them whole for up to 250 steps, and only then do their top images climb, by BFGS. They are given up 220 minutes into the search, and in this potential the search's other two limits on time are 180 minutes longer than usual.", "Fixed settings of DFT's correction of a hop: it takes up to 10 quasi-Newton steps, which start from the potential's force constants and move no atom over 0.2 Å. They end once the next is predicted to change the energy by under 0.02 eV, or 0.06 after the last that is allowed, and that change is added. A saddle whose first forces reach 0.15 eV/Å (rms) is also tested by a step off it, if any step is left.", "The remaining notes are on the crystal's structure and ground state.", "The gap in r²SCAN+U may be too narrow, but a U on Mo or W can also open a gap in a crystal that is really a metal.", "r²SCAN+U can choose the wrong magnetic order, or give one to a crystal that really has none.", "A U can give moments to a compound with one d electron that really has none, as it does the metal SrVO₃, and VO₂, whose ions really pair."], "caution": "Some of these results are doubtful; see the notes after them.", "structure": {"cell": {"a": 7.211, "b": 11.551, "c": 5.152, "beta": 129.69}, "sites": [["La", "4e", 0, 0.1333, 0.25], ["Mo", "4e", 0, 0.5966, 0.25], ["O", "8f", 0.1381, 0.2986, 0.6446], ["O", "8f", 0.2298, 0.4655, 0.187]], "relaxed_in": "r²SCAN+U (U = 2.7 eV on Mo)", "starting_structure": "a calculated one from the Alexandria database"}, "values": {"barrier_eV": 0.5, "path_crosses_the_crystal": "along c", "hops_calculated_in_DFT": [{"between": "O1 and O1", "length_Å": 2.81, "direction": "in the ac plane", "saddle_above_the_lowest_form_eV": 0.1}, {"between": "O2 and O2", "length_Å": 2.7, "direction": "in the bc plane", "saddle_above_the_lowest_form_eV": 0.5}, {"between": "O2 and O1", "length_Å": 2.81, "saddle_above_the_lowest_form_eV": 0.54}, {"between": "O2 and O1", "length_Å": 2.78, "saddle_above_the_lowest_form_eV": 0.64}, {"between": "O1 and O1", "length_Å": 3.12, "saddle_above_the_lowest_form_eV": 0.78}, {"between": "O1 and O1", "length_Å": 3.01, "saddle_above_the_lowest_form_eV": 1.11}], "energy_above_the_lowest_form_eV": {"O2": 0.0, "O1": 0.1}, "neighbours_of_the_moving_ion": {"at_the_limiting_saddle": "1 Mo at 1.90 Å and 2 La at 2.46 to 2.69 Å", "nearest_other_atom_there": "O at 2.61 Å", "nearest_Mo_there_had_they_not_moved": "1.85 Å", "nearest_Mo_when_it_is_on_its_lattice_site": "1 at 1.89 Å"}, "by_the_learned_potential_alone": {"barrier_without_size_correction_eV": 0.53, "energies_along_the_limiting_hop_without_size_correction_eV": [0.16, 0.2, 0.25, 0.33, 0.43, 0.53, 0.17], "limiting_hop_bows_by_Å": 0.4}}, "ground_state": {"method": "r²SCAN+U", "program": "dft", "energy_above_hull_meV_per_atom": 10, "magnetic_order": "antiferromagnetic"}, "notes_on_the_results": {"notes": ["Those differ slightly, which adds to the error of any difference between the runs, and can by itself fail a check.", "As the potential relaxes it in this supercell, without DFT, the vacancy is lowest at O1. It is 0.16 eV higher at O2.", "The potential's figures are counted from its own lowest form, which it puts 0.16 eV below the one that is lowest in r²SCAN+U.", "The barrier isn't corrected for the strain between the defect and its periodic copies, which is often worth 0.1 eV. The potential's correction, from a cell of 192 atoms (14.0 Å), wasn't applied, since the potential misses r²SCAN+U's energy for a form or saddle here by over 0.2 eV. With the larger cell's energies, the potential's own barrier would go from 0.53 to 0.47 eV. No elastic band was run there, and its forms and saddles were only relaxed again, so one of them may have turned into another.", "The supercell's net moment is 2.0 μB with the vacancy at rest, and 2.0 at the saddle. Each was started from one pattern of spins, and other states of the spins or orbitals, which weren't searched, could shift the barrier.", "On the potential's vacancy and saddle, r²SCAN+U found forces of 0.35 eV/Å (rms). Relaxing them in r²SCAN+U moved atoms by up to 0.15 Å. That took 10 steps for the vacancy and 4 steps for the saddle.", "Of 20 candidate hops, the potential has a finished band for 9. With no correction for the cell's size, it has the limiting hop's top at 0.53 eV. The lowest hops that this calculation left to the potential are one from O2 to O2, of 2.68 Å, with its top at 0.94 eV; one from O2 to O1, of 3.15 Å, at 1.05 eV; one from O2 to O1, of 3.10 Å, at 1.11 eV. Those with no finished band include one from O2 to O1, of 3.42 Å, whose roughly relaxed middle lies at 1.55 eV.", "No barrier is given for all three directions, since what the learned potential takes for a saddle is, in DFT, lower than the place that it leads from, so the true saddle wasn't found.", "PET-OMat learned the oxides and fluorides of Mo with a Hubbard U. PET-OMat takes no spins as input, and learned mostly from parallel ones.", "In the supercell the potential has 0.53 eV for the saddle that limits its own easiest path, and on the same structures, with no atom moved, a second potential, MACE-MPA-0, has 0.34 eV.", "The remaining notes are on the crystal's structure and ground state.", "Learned potentials relaxed some other structures of this formula and put them higher, and DFT didn't calculate them, so one may still be lower.", "A U works against bonds between atoms of Mo or W, and favours moments in their place: in our tests with r²SCAN, it removed the pairs of MoO₂'s measured structure, and took the real La₂Mo₂O₇ from 9 to 67 meV per atom above the hull. Here such atoms have moments and lie near enough to bond, so those moments, the structure and any gap may be false, and the crystal may seem more stable than it is."]}, "run_times": {"this_property": ["The learned potential PET-OMat, relaxations and nudged elastic bands for a vacancy's hops, then single points of the smaller cell in MACE-MPA-0 (95 atoms, at least 9 paths, minima and saddles relaxed again with 191 atoms): 9.1 min on 16 vCPUs (AMD EPYC).", "The learned potential PET-OMat, finite-difference Hessian to precondition DFT's steps, 8 runs (95 atoms): 56 to 72 s each on 4 vCPUs, summing to 8.5 min.", "r²SCAN+U single point, 29 runs (95 atoms, 1 k-point, spin-polarised, charged cell): 19 s to 2.2 min each on 16 vCPUs, summing to 21 min.", "r²SCAN+U single point, 11 runs (95 atoms, 1 k-point, spin-polarised, charged cell): 82 s to 14 min each on 4 vCPUs, summing to 51 min.", "r²SCAN+U single point, 18 runs (95 atoms, 1 k-point, spin-polarised, charged cell): 80 s to 18 min each on 16 vCPUs, summing to 77 min.", "r²SCAN+U single point (95 atoms, 1 k-point, spin-polarised, charged cell): 10 s on one H100 GPU.", "Together these used 32 vCPU-hours and 10 s of an H100."]}}